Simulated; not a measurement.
{"formula": "KNiPaTe3", "space_group": "P2_1/m", "property": "magnetic ordering temperature, exchange couplings and magnons", "method": {"name": "r²SCAN linear response, with a classical Monte Carlo", "program": "The DFT code and UppASD 6.0.2"}, "notes": ["The spins are turned slightly, with all the electrons free to relax, and the energy is mapped on E = −Σ J e·e over pairs of unit vectors, so a positive J favours parallel spins.", "The response is on a k-mesh of 270 points, with 132 empty bands and a smearing of 0.1 eV.", "The Curie–Weiss temperature is much rougher than an ordering temperature, and can have the wrong sign where couplings compete.", "The remaining notes are on the crystal's structure and ground state.", "Few compounds of Pa have been made, so a missing competing phase is likelier than usual.", "A partly filled 5f shell has several states in r²SCAN, and a calculation can end in one that is up to 0.1 eV per atom above the lowest, with another gap and another ranking of the magnetic orders. In our tests, r²SCAN's volumes for metals with moments on uranium, plutonium or americium ran from 6% too small to 15% too large.", "The ground state's moments on protactinium are the spins alone, without the orbital moments that spin–orbit coupling brings. The real moments on protactinium, and their order, may be quite different, and in many such metals they vanish.", "DFT can miss strong correlation in the 5f bands of protactinium, so the real states at the Fermi level may be quite different."], "caution": "Some of these results are doubtful; see the notes after them.", "values": {"curie_temperature_K": null}, "structure": {"cell": {"a": 9.59, "b": 4.145, "c": 10.261, "beta": 111.69}, "sites": [["K", "2e", 0.2256, 0.25, 0.2641], ["Ni", "2e", 0.1104, 0.25, 0.6362], ["Pa", "2e", 0.7028, 0.25, 0.1715], ["Te", "2e", 0.0894, 0.25, 0.8744], ["Te", "2e", 0.5433, 0.25, 0.8427], ["Te", "2e", 0.8165, 0.25, 0.4778]], "relaxed_in": "r²SCAN+rVV10", "starting_structure": "a calculated one from the Alexandria database"}, "ground_state": {"method": "r²SCAN+rVV10", "program": "dft", "energy_above_hull_meV_per_atom": 60, "magnetic_order": "ferrimagnetic", "kind_of_order_is_decided_in_this_method": false}, "notes_on_the_results": {"notes": ["Because of the f moments of Pa, none of the figures below is given as a value.", "In this calculation it is a metal. Its spins are Pa 0.34 μB, within atomic spheres. The moment on Ni (0.21 μB) counts as induced, and not as a spin. Spin–orbit coupling is left out, and the functional describes the f moments of Pa badly, so what follows may be far from the truth.", "The chief couplings in meV, each with the first atom's number of such neighbours: Pa–Pa +5.20 (2 at 4.15 Å), +1.92 (2 at 4.66 Å), −0.30 (2 at 7.34 Å), +0.51 (2 at 7.49 Å), +0.08 (2 at 8.00 Å), +0.34 (2 at 8.29 Å).", "All of one atom's couplings add up to: Pa +15.6 meV. The model fades them out between 7 and 14 Å, and each sum is of the faded ones, though the chief couplings are given whole.", "Cooled in UppASD, the model ends in another collinear order, 0.42 meV per spin below this order. That gain is 5.1% of the cooled state's energy. In that state the Pa–Pa pairs at 7.34 Å that are parallel in this order have a mean cosine of −1.00, and the Pa–Pa pairs at 9.39 Å that are parallel in this order have a mean cosine of −1.00.", "In a classical Monte Carlo (UppASD) the cooled state orders at 27 K, against 64 K in mean field. That state isn't the collinear order that was calculated. In two directions or three the order has next to no stiffness against a slow twist, since its couplings are weak there, or cancel. The Monte Carlo's figure then rests on what little holds the order together, and on the shape of the sample that was simulated, so it isn't given as a value. Whether and where the real crystal orders would also depend on quantum fluctuations and on the anisotropy, which is left out. The Curie–Weiss temperature is +60 K.", "The remaining notes are on the crystal's structure and ground state.", "DFT often gives a metal weak moments that the real one lacks, so this one's may not be real.", "Spin–orbit coupling takes the ground state's density of states at the Fermi level from 0.33 to 0.49 per eV per atom.", "Spin–orbit coupling takes the ground state's largest spin moment from 0.32 to 0.20 μB."]}, "run_times": {"this_property": ["r²SCAN single point (12 atoms, 40 k-points, spin-polarised, light settings): 32 s on 4 vCPUs (Intel Xeon).", "r²SCAN single point with exchange couplings (12 atoms, 270 k-points, spin-polarised): 40 min on 32 vCPUs (Intel Xeon).", "UppASD, classical Heisenberg Monte Carlo temperature scan with the model's ground state (2 spins and 64 couplings per cell, supercells of some thousands of spins): 21 s on 16 vCPUs (AMD EPYC).", "Together these used 21 vCPU-hours."]}}